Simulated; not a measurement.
{"formula": "K2W2O7", "space_group": "P2_1/c", "property": "band gap", "method": {"name": "HSE06, without phonons or spin–orbit coupling, but for the values that name the coupling", "program": "dft", "known_error": "In our tests on 25 oxides of early transition metals to which it gave 2 to 4 eV, HSE06 missed the measured gap, mostly an edge of absorption, by 0.4 eV on average, and was usually too wide."}, "notes": ["The change that spin–orbit coupling makes to the gap is from HSE06 made self-consistent with it.", "Coordinates of k are in the reciprocal axes of the conventional cell.", "The remaining notes are on the crystal's structure and ground state.", "The measured crystal that matches it was made under high pressure, and may be only metastable at normal pressure."], "structure": {"cell": {"a": 3.899, "b": 13.696, "c": 6.003, "beta": 90.39}, "sites": [["K", "4e", 0.4879, 0.1677, 0.1707], ["W", "4e", 0.0492, 0.5667, 0.7834], ["O", "2a", 0, 0, 0], ["O", "4e", -0.0039, 0.0819, 0.4116], ["O", "4e", -0.0048, 0.1879, 0.8116], ["O", "4e", 0.4898, 0.056, 0.7243]], "relaxed_in": "r²SCAN", "starting_structure": "a measured one from the Crystallography Open Database"}, "values": {"band_gap_eV": 3.82, "gap_type": "indirect", "valence_top_at": "zone-boundary point k = (0.5, 0, −0.5)", "conduction_bottom_at": "zone-boundary point k = (0, 0.5, 0.5)", "least_direct_gap_eV": 4.45, "least_direct_gap_at": "zone-boundary point k = (0, 0, 0.5)", "band_gap_with_spin_orbit_eV": 3.8, "least_direct_gap_with_spin_orbit_eV": 4.42}, "ground_state": {"method": "r²SCAN", "program": "dft", "energy_above_hull_meV_per_atom": 0, "band_gap_eV": 2.87, "band_gap_with_spin_orbit_eV": 2.84, "magnetic_order": "none"}, "run_times": {"this_property": ["HSE06 single point with band energies, 2 runs (22 atoms): 20 s (12 k-points, bands at 3 k-points) and 43 s (30 k-points, bands at 7 k-points) on 16 vCPUs (AMD EPYC).", "HSE06+SOC single point with band energies (22 atoms, 12 k-points, bands at 3 k-points): 93 s on 32 vCPUs (AMD EPYC).", "Together these used 66 vCPU-minutes."]}}